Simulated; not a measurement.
{"material": "amorphous SiO₂/largely crystalline HfO₂ with an oxide layer of 50% Gd and 50% Ge", "family": "dipole layers between amorphous silica and largely crystalline hafnia", "design": {"dopant": "Ge", "codopant": "Gd", "share": 50}, "added_cations_1e14_per_cm2": {"Gd": 3.63, "Ge": 3.63}, "method": "Learned potentials made this structure. NEP89 quenched the two films, and PET-MAD relaxed them, and then, with every mass set to 25 u, melted the middle of the stack at 5000 K, held it at 3200 K for 4.5 ps, cooled it to 1400 K in 9 ps and then to 100 K, and relaxed it. r²SCAN in VASP at 420 eV (PAW, Γ point, dipole correction) then relaxed it for up to 12 steps, towards 0.12 eV/Å. Atoms tagged 0 stayed where the potentials put them, and those tagged 2 moved as one body. A threshold shift is the vacuum step of a blank, which is the same stack with a layer of HfO₂, less this stack's. The learned potential is poor for open 4f shells, so it melted Y in place of Gd, and only the DFT relaxation tells the two apart. There Gd is trivalent, with its 4f electrons held in the core, so their levels are left out of the gap. Our DFT code has no PAW file of Eu, Gd or Yb with 4f in the core, so VASP calculated these cells. The undoped ones are our DFT code's.", "check_against_measurements": "This method missed its check: for six elements, differences between mean shifts were 0.32 V off, where 0.25 was allowed and predicting no change gives 0.44. That supports a large change's direction, and not its size. The other quantities are unchecked. Measured with Gd alone, in other stacks: about −0.35 V from a cap of unknown dose, though +0.11 V without the gate's silicon overlayer (Caraveo-Frescas et al., Applied Physics Letters, 2012). No measured shift was compared for Ge.", "limits": "There is no silicon channel, gate metal or fixed charge, and the layer was put at the interface by hand. The potentials have no explicit long-range electrostatics. PET-MAD's energies favour large dipoles more than r²SCAN's do, so it probably exaggerates differences between layers. The slab's free faces can set its gap. The melt's height is fixed by an assumed volume for each oxide, which the added thickness mostly repeats.", "note": "This is one small glass. Its step scatters from glass to glass by 0.6 to 1.2 V, depending on the layer, so only the mean of many is a prediction. A state's shares are of its weight inside VASP's PAW spheres, and another division would give other shares.", "zero_of_the_shifts": "The blank only adds HfO₂ to HfO₂, which should shift nothing, yet its vacuum step lies 0.26 ± 0.05 V from that of the stack with no layer, for an unknown cause. So the zero of these shifts is unsure by about that much, and those from the blank were mostly more negative than the measured ones.", "threshold_shift_of_all_cells_V": {"mean": -0.28, "standard_error": 0.069, "cells": 125, "mean_from_the_stack_with_no_layer": -0.024}, "r2SCAN": {"vacuum_step_hafnia_less_silica_eV": -0.503, "slab_gap_eV": 3.429, "highest_filled_state_shares": {"O": 0.94, "Si": 0.0, "Hf": 0.06, "Ge": 0.0, "Gd": 0.0}, "lowest_empty_state_shares": {"O": 0.39, "Si": 0.02, "Hf": 0.27, "Ge": 0.24, "Gd": 0.09}, "threshold_shift_V": -1.883, "largest_force_left_eV_per_angstrom": 0.144, "dopants": {"Gd": {"effective_coordination_number": 5.48, "oxygen_bond_angstrom": 2.33, "share_of_its_oxygens_on_Si": 0.3, "share_of_its_oxygens_on_Hf": 0.75}, "Ge": {"effective_coordination_number": 3.92, "oxygen_bond_angstrom": 1.761, "share_of_its_oxygens_on_Si": 0.27, "share_of_its_oxygens_on_Hf": 0.67}}, "Si_O_Si_bridges": 41, "oxygens_on_one_Si": 14, "O_O_bonds": 0}, "structure_from_the_learned_potentials": {"cell_angstrom": [10.5, 10.5, 29.0], "elements": "O Si Si Si O O O Si O O O Si Si O Si O Si Si Si O Si O O Si O O O Si Si O O O O O Si O O Si O O Si O O O O Si O O Si O O O O Si O Si O O O Si Si O O Si O O O O O O O O Hf O O Hf O O O O Hf O O Hf Hf O Hf O O O Hf O Hf O O O O O Hf O Hf O O O Hf O O Hf O O Hf Hf O O Hf O O O O Hf Hf O O O O Hf O Hf O O Hf O O O Hf O O O Hf O Hf O O Hf O Ge O O Gd O O O O O Gd Ge O Ge Ge Gd O Gd O O O O", "tags": "1110001111100100011011100101100111000101100000110010101100000111001000012121221112122112221111122121211122121111212222112211112222121122222211211111111111111111111111", "positions_angstrom": [[4.39, 9.659, 13.491], [4.438, 4.425, 11.087], [6.686, 7.021, 9.005], [1.159, 3.825, 5.866], [6.919, 7.622, 5.882], [6.469, 1.469, 6.103], [10.37, 4.228, 9.868], [10.256, 4.184, 11.483], [2.434, 5.709, 17.252], [8.094, 2.321, 17.332], [3.539, 8.428, 10.731], [8.874, 3.632, 6.191], [10.361, 4.846, 8.367], [6.354, 8.439, 14.697], [3.841, 4.795, 5.67], [1.033, 4.197, 7.453], [7.846, 0.888, 6.78], [8.245, 1.329, 9.808], [3.301, 9.892, 10.095], [4.77, 3.497, 5.271], [7.476, 4.34, 10.389], [9.856, 0.907, 9.933], [1.71, 10.183, 10.322], [8.081, 8.376, 6.765], [1.217, 0.791, 8.102], [8.552, 4.662, 11.712], [1.856, 8.238, 7.283], [3.274, 4.459, 16.707], [0.505, 10.48, 9.273], [8.982, 2.022, 6.485], [10.392, 9.069, 8.735], [6.059, 4.205, 11.103], [6.015, 7.648, 10.327], [4.992, 7.3, 12.743], [2.26, 1.358, 7.0], [3.602, 4.779, 7.269], [3.718, 9.927, 8.493], [7.937, 8.118, 14.359], [2.317, 4.683, 5.077], [7.998, 2.978, 9.707], [4.854, 8.22, 14.079], [7.567, 8.204, 8.325], [1.594, 2.268, 5.851], [10.159, 4.002, 5.24], [4.715, 6.122, 5.348], [6.066, 3.047, 6.154], [4.068, 5.945, 10.748], [2.926, 3.185, 17.759], [0.318, 7.854, 7.759], [0.245, 6.421, 8.532], [10.262, 2.772, 12.279], [8.157, 9.908, 6.224], [2.572, 0.891, 13.074], [4.162, 3.597, 8.211], [3.864, 3.95, 12.501], [4.66, 7.369, 11.17], [7.372, 3.883, 5.629], [3.384, 2.216, 7.812], [7.768, 0.681, 8.366], [3.17, 9.232, 7.117], [5.41, 7.195, 6.358], [3.911, 3.65, 9.783], [7.509, 5.675, 9.473], [4.124, 0.527, 12.671], [5.585, 6.609, 7.873], [2.811, 0.039, 6.223], [4.169, 0.401, 11.044], [9.612, 7.793, 6.638], [8.996, 4.578, 7.514], [4.389, 8.449, 6.426], [5.712, 3.369, 7.726], [3.407, 0.261, 18.532], [4.178, 0.047, 23.494], [5.794, 2.433, 15.85], [5.65, 0.048, 22.109], [5.092, 9.36, 18.231], [2.885, 8.804, 23.866], [8.17, 7.046, 21.915], [9.767, 9.644, 19.173], [9.226, 7.059, 18.301], [1.209, 10.337, 19.381], [8.173, 3.547, 21.916], [1.443, 5.357, 20.17], [4.178, 3.548, 23.497], [6.762, 5.3, 22.401], [1.784, 8.66, 20.278], [9.521, 5.435, 16.744], [5.645, 7.048, 22.107], [0.079, 1.797, 23.917], [0.078, 8.799, 23.919], [4.904, 3.382, 14.133], [7.115, 5.428, 20.137], [8.024, 3.404, 19.729], [6.907, 1.787, 20.314], [9.443, 4.461, 18.648], [2.924, 0.048, 21.908], [5.326, 8.796, 23.922], [7.129, 8.955, 20.333], [9.43, 3.547, 23.497], [7.954, 6.92, 13.244], [1.511, 5.302, 22.395], [1.522, 1.628, 20.257], [9.394, 4.868, 14.543], [4.263, 5.674, 19.864], [1.515, 1.799, 22.394], [0.394, 7.051, 22.104], [6.877, 10.389, 18.178], [6.765, 1.798, 22.402], [3.623, 7.837, 18.187], [8.402, 1.749, 14.766], [5.588, 5.608, 18.526], [7.937, 7.243, 19.774], [5.65, 3.548, 22.11], [6.3, 3.665, 18.545], [1.514, 8.8, 22.392], [0.399, 0.049, 22.103], [0.076, 5.299, 23.92], [5.323, 5.299, 23.923], [0.139, 3.719, 16.365], [2.361, 7.734, 16.445], [9.428, 7.048, 23.497], [8.176, 0.042, 21.916], [7.529, 5.023, 16.604], [5.035, 9.79, 16.45], [0.46, 6.955, 16.319], [8.121, 0.266, 19.76], [2.922, 3.55, 21.913], [9.432, 0.045, 23.496], [8.136, 5.3, 23.87], [8.139, 1.8, 23.872], [9.894, 8.607, 17.163], [2.882, 5.304, 23.866], [5.141, 1.628, 13.279], [0.531, 1.421, 14.613], [6.763, 8.798, 22.4], [2.918, 7.057, 21.911], [0.397, 3.55, 22.104], [2.886, 1.801, 23.865], [4.175, 7.05, 23.495], [5.326, 1.798, 23.923], [2.682, 6.829, 19.814], [3.118, 1.212, 15.709], [8.136, 8.797, 23.873], [9.764, 1.771, 16.265], [6.352, 7.456, 18.454], [2.772, 1.436, 17.391], [3.845, 7.516, 15.108], [9.159, 10.368, 16.559], [9.084, 0.903, 12.899], [0.718, 5.096, 12.345], [8.6, 7.667, 15.769], [8.484, 9.531, 13.834], [3.068, 3.986, 15.141], [1.679, 9.234, 15.048], [0.912, 3.796, 14.087], [6.805, 3.436, 16.853], [1.305, 9.063, 17.649], [1.971, 0.36, 14.64], [8.058, 5.212, 13.496], [0.85, 3.392, 19.238], [1.0, 1.311, 17.664], [6.946, 0.298, 15.91], [7.695, 0.887, 11.234], [9.412, 1.939, 19.673], [4.846, 4.854, 16.782], [6.553, 4.434, 13.857]]}, "structure_after_r2SCAN": {"cell_angstrom": [10.5, 10.5, 29.0], "elements": "O Si Si Si O O O Si O O O Si Si O Si O Si Si Si O Si O O Si O O O Si Si O O O O O Si O O Si O O Si O O O O Si O O Si O O O O Si O Si O O O Si Si O O Si O O O O O O O O Hf O O Hf O O O O Hf O O Hf Hf O Hf O O O Hf O Hf O O O O O Hf O Hf O O O Hf O O Hf O O Hf Hf O O Hf O O O O Hf Hf O O O O Hf O Hf O O Hf O O O Hf O O O Hf O Hf O O Hf O Ge O O Gd O O O O O Gd Ge O Ge Ge Gd O Gd O O O O", "tags": "1110001111100100011011100101100111000101100000110010101100000111001000012121221112122112221111122121211122121111212222112211112222121122222211211111111111111111111111", "positions_angstrom": [[4.592, 9.692, 13.404], [4.401, 4.437, 11.05], [6.681, 7.029, 9.004], [1.159, 3.825, 5.866], [6.919, 7.622, 5.882], [6.469, 1.469, 6.103], [10.34, 4.228, 9.846], [10.222, 4.244, 11.451], [2.435, 5.837, 17.191], [8.087, 2.457, 17.138], [3.505, 8.442, 10.712], [8.874, 3.632, 6.191], [10.361, 4.846, 8.367], [6.272, 8.16, 14.739], [3.841, 4.795, 5.67], [1.033, 4.197, 7.453], [7.846, 0.888, 6.78], [8.229, 1.333, 9.799], [3.305, 9.913, 10.089], [4.77, 3.497, 5.271], [7.445, 4.335, 10.368], [9.84, 0.895, 9.935], [1.715, 10.212, 10.32], [8.081, 8.376, 6.765], [1.217, 0.791, 8.102], [8.512, 4.663, 11.683], [1.856, 8.238, 7.283], [3.276, 4.602, 16.61], [0.505, 10.484, 9.274], [8.982, 2.022, 6.485], [10.392, 9.069, 8.735], [6.02, 4.196, 11.064], [5.993, 7.68, 10.301], [4.936, 7.262, 12.678], [2.26, 1.358, 7.0], [3.602, 4.779, 7.269], [3.718, 9.927, 8.493], [7.848, 8.139, 14.317], [2.317, 4.683, 5.077], [7.984, 2.979, 9.688], [4.827, 8.194, 14.006], [7.567, 8.204, 8.325], [1.594, 2.268, 5.851], [10.159, 4.002, 5.24], [4.715, 6.122, 5.348], [6.066, 3.047, 6.154], [4.062, 5.949, 10.646], [2.957, 3.314, 17.636], [0.318, 7.854, 7.759], [0.245, 6.421, 8.532], [10.301, 2.828, 12.213], [8.157, 9.908, 6.224], [2.638, 0.855, 12.978], [4.162, 3.597, 8.211], [3.788, 3.993, 12.453], [4.624, 7.372, 11.114], [7.372, 3.883, 5.629], [3.384, 2.216, 7.812], [7.768, 0.681, 8.366], [3.17, 9.232, 7.117], [5.41, 7.195, 6.358], [3.876, 3.63, 9.77], [7.494, 5.683, 9.47], [4.208, 0.55, 12.616], [5.585, 6.609, 7.873], [2.811, 0.039, 6.223], [4.225, 0.414, 10.987], [9.612, 7.793, 6.638], [8.996, 4.578, 7.514], [4.389, 8.449, 6.426], [5.712, 3.369, 7.726], [3.442, 0.38, 18.387], [4.167, 0.227, 23.281], [5.78, 2.565, 15.732], [5.639, 0.228, 21.896], [5.102, 9.49, 18.042], [2.874, 8.985, 23.653], [8.159, 7.226, 21.702], [9.75, 9.833, 18.983], [9.219, 7.24, 18.158], [1.185, 10.503, 19.232], [8.162, 3.727, 21.703], [1.426, 5.556, 19.998], [4.167, 3.728, 23.284], [6.751, 5.48, 22.187], [1.755, 8.823, 20.095], [9.488, 5.61, 16.624], [5.634, 7.229, 21.894], [0.068, 1.977, 23.704], [0.067, 8.979, 23.706], [4.877, 3.465, 14.073], [7.091, 5.609, 19.952], [8.019, 3.569, 19.574], [6.901, 1.95, 20.115], [9.385, 4.661, 18.506], [2.914, 0.228, 21.695], [5.315, 8.976, 23.709], [7.096, 9.13, 20.129], [9.419, 3.727, 23.284], [8.008, 7.012, 13.128], [1.5, 5.482, 22.182], [1.499, 1.802, 20.054], [9.366, 4.952, 14.477], [4.258, 5.864, 19.688], [1.504, 1.98, 22.18], [0.383, 7.231, 21.891], [6.862, 10.543, 17.979], [6.754, 1.978, 22.189], [3.621, 7.998, 18.022], [8.479, 1.909, 14.602], [5.59, 5.762, 18.373], [7.909, 7.416, 19.591], [5.639, 3.729, 21.897], [6.299, 3.818, 18.4], [1.503, 8.98, 22.179], [0.388, 0.229, 21.89], [0.066, 5.479, 23.706], [5.312, 5.479, 23.71], [0.138, 3.864, 16.322], [2.332, 7.862, 16.344], [9.417, 7.228, 23.283], [8.165, 0.222, 21.703], [7.504, 5.189, 16.462], [5.025, 9.87, 16.256], [0.475, 7.071, 16.214], [8.089, 0.435, 19.561], [2.912, 3.73, 21.7], [9.422, 0.226, 23.283], [8.125, 5.48, 23.657], [8.128, 1.98, 23.658], [9.912, 8.764, 17.018], [2.872, 5.484, 23.653], [5.158, 1.716, 13.213], [0.59, 1.571, 14.536], [6.752, 8.978, 22.187], [2.907, 7.237, 21.697], [0.386, 3.73, 21.891], [2.875, 1.981, 23.652], [4.164, 7.23, 23.282], [5.316, 1.978, 23.709], [2.673, 7.002, 19.628], [3.173, 1.35, 15.579], [8.125, 8.977, 23.66], [9.784, 1.906, 16.164], [6.349, 7.605, 18.263], [2.815, 1.569, 17.269], [3.701, 7.57, 14.953], [9.184, 10.506, 16.386], [9.15, 0.911, 12.822], [0.625, 5.233, 12.286], [8.656, 7.711, 15.654], [8.176, 9.661, 13.876], [3.06, 4.116, 15.053], [1.607, 9.364, 14.961], [0.935, 3.922, 14.023], [6.798, 3.594, 16.712], [1.299, 9.197, 17.534], [1.996, 0.475, 14.565], [8.024, 5.298, 13.437], [0.858, 3.601, 19.013], [1.034, 1.415, 17.478], [6.95, 0.445, 15.702], [7.67, 0.892, 11.218], [9.386, 2.105, 19.451], [4.849, 4.991, 16.64], [6.495, 4.548, 13.768]]}, "run_times": ["melt and quench of 2 cells with the learned potential PET-MAD, 64 runs (166 atoms): 2,104 to 4,694 s each on 4 vCPUs (AMD EPYC, Intel Xeon).", "r²SCAN relaxation in VASP, 128 runs (166 atoms): 551 to 18,823 s each on 16 vCPUs (AMD EPYC, Intel Xeon).", "HSE06 single point in VASP, 4 runs (166 atoms): 1,430 to 2,333 s each on 16 vCPUs (AMD EPYC, Intel Xeon)."]}